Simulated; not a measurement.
{"formula": "Fe5RhIr2", "space_group": "I4/mmm", "property": "Mössbauer parameters", "of": {"nucleus": "193Ir"}, "method": {"name": "r²SCAN", "program": "dft", "known_error": "These runs use the DFT code's usual PAW data, as the ground state did."}, "notes": ["The hyperfine field rests on the calculated magnetic order, leaves out its orbital and dipolar parts, which can be as large, and isn't given as a value. It has hardly been tested at this nucleus, and may be several times off.", "Spin–orbit coupling is left out, which can move the gradients at and beside Ir. In our tests it moved some heavy elements' by next to nothing, and Bi's in Bi₂Se₃ by over half.", "The gradients are those of the magnetic state, whose order, uneven filling of the orbitals or slight distortion can give a site a gradient or an asymmetry that the structure's symmetry forbids.", "The line was fitted to shifts from −2.26 to +0.26 mm/s, so one outside that range may be further off.", "The remaining notes are on the crystal's structure and ground state.", "The magnetic orders were compared without spin–orbit coupling, which is strong on Rh and Ir, and can change which is lowest.", "r²SCAN can give a metal moments that are too large, or that the real one lacks, and can choose the wrong order."], "values": {"sites": {"Ir": {"isomer_shift_mm_per_s": 0.33, "quadrupole_splitting_mm_per_s": -0.61, "Vzz_1e21_V_per_m2": -3.89, "asymmetry": 0.34, "Vzz_axis": "at right angles to c", "contact_hyperfine_field_T": null}}}, "structure": {"cell": {"a": 5.955, "c": 5.936}, "sites": [["Fe", "2a", 0, 0, 0], ["Fe", "8f", 0.25, 0.25, 0.25], ["Rh", "2b", 0, 0, 0.5], ["Ir", "4c", 0, 0.5, 0]], "relaxed_in": "r²SCAN", "starting_structure": "a calculated one from the Alexandria database"}, "ground_state": {"method": "r²SCAN", "program": "dft", "energy_above_hull_meV_per_atom": 0, "magnetic_order": "ferromagnetic"}, "notes_on_the_results": {"notes": ["The parameters are for atoms at rest. Velocities are for the γ ray of 73 keV. The splitting has the sign of eQVzz, for the ground level's tabulated quadrupole moment Q of +751 mb (Stone, IAEA, INDC(NDS)-0833, 2021).", "At Ir the calculation gives a contact hyperfine field of −154.1 T, counted as positive along the crystal's net spin moment.", "By Löwdin's projections in the DFT code, Ir's d orbitals hold 8.16 electrons, and dxy + dx²−y² − (dxz + dyz)/2 − dz² is −0.03, with z along the axis of Vzz. These counts move charge from anions to cations, so they compare only between sites with like neighbours, and to about 0.03 electron. A positive imbalance makes Vzz more positive, but uneven p orbitals, which aren't counted, often outweigh it.", "The isomer shift is against Ir metal, from the density at the nucleus by a straight line that is fitted to the measured shifts of 7 sites. So few sites make the known error itself unsure, and five of them are complex ions, which we calculated in salts of our own choice."]}, "run_times": {"this_property": ["r²SCAN single point with electric field gradients (8 atoms, 16×16×16 k-mesh, spin-polarised): 29 s on 16 vCPUs (Intel Xeon).", "r²SCAN single point with electric field gradients on a coarser k-mesh as a check (8 atoms, 1,944 k-points, spin-polarised): 3.6 min on 4 vCPUs (Intel Xeon).", "r²SCAN single point (8 atoms, 864 k-points, spin-polarised): 77 s on 4 vCPUs (AMD EPYC).", "Together these used 27 vCPU-minutes."]}}